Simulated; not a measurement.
{"formula": "HfS2", "space_group": "Fd-3m", "property": "band gap under pressure", "method": {"name": "r²SCAN, from cells of slightly less and more volume with the shape and atoms relaxed, at 0 K", "program": "dft", "known_error": "In our tests of r²SCAN on nine mostly stiff crystals without moments, the gap's dE/d ln V was on average 1.0 eV from the measured one and its dE/dP 7 meV per GPa, though a soft crystal's error per GPa can be many times that."}, "notes": ["The slopes leave out spin–orbit coupling, which can change them."], "caution": "Some of these results are doubtful; see the notes after them.", "structure": {"origin_choice": 2, "cell": {"a": 10.359}, "sites": [["Hf", "16c", 0, 0, 0], ["S", "32e", 0.246, 0.246, 0.246]], "relaxed_in": "r²SCAN", "starting_structure": "a calculated one from the Alexandria database"}, "values": {"gap_slope_with_pressure_meV_per_GPa": null, "gap_slope_with_log_volume_eV": null, "least_direct_gap_slope_with_log_volume_eV": null, "hydrostatic_bulk_modulus_GPa": 47.9}, "measured": ["Measured on HfS2 (P-3m1): bulk modulus 31.9 GPa."], "ground_state": {"method": "r²SCAN", "program": "dft", "energy_above_hull_meV_per_atom": 9, "band_gap_eV": 0.95, "band_gap_with_spin_orbit_eV": 0.9, "magnetic_order": "none"}, "notes_on_the_results": {"notes": ["With 2% less and more volume (steps of 0.02 in ln V), and the shape and atoms relaxed, the pressure changes by +0.99 and −0.92 GPa, which is a bulk modulus of 47.9 GPa.", "The r²SCAN gap changes by −64 meV when squeezed and by +52 meV when stretched. Those make no single slope. The squeezed side alone gives a dE/d ln V of 3.20 eV and the stretched side 2.59, and neither counts as a result.", "The least direct gap changes by −64 meV when squeezed and by +52 meV when stretched. Those make no single slope. The squeezed side alone gives a dE/d ln V of 3.20 eV and the stretched side 2.59, and neither counts as a result.", "The remaining notes are on the crystal's structure and ground state.", "The crystal lies 9 meV per atom above another structure of this formula, one from the Materials Project in space group P-3m1.", "At its size, the gap in r²SCAN is typically 20 to 40% too narrow, by our tests, and can be under half the real one."]}, "run_times": {"this_property": ["r²SCAN relaxation in a fixed cell, 3 runs (12 atoms, 5×5×5 k-mesh): from 10 s (1 step) to 13 s (2 steps) on 4 vCPUs (AMD EPYC), summing to 34 s.", "r²SCAN single point with band energies, 3 runs (12 atoms, bands at 8 k-points): from 7 s (3×3×3 k-mesh) to 8 s (5×5×5 k-mesh) on 4 vCPUs (AMD EPYC), summing to 23 s.", "Together these used 3.8 vCPU-minutes."]}}